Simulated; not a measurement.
{"formula": "Bi(SeO3)Cl", "space_group": "P2_12_12_1", "property": "relaxed structure and formation energy", "method": {"name": "r²SCAN", "program": "dft", "known_error": "On oxides and halides in our tests, it missed measured formation enthalpies by 0.07 eV per atom and volumes by 1% on average. Its competing phases and elements may have used any of our builds. Put on one zero, their energies agreed within 0.13 meV per atom in nine of ten, but about one magnetic run in fifty ended in another state."}, "notes": ["A learned potential took the relaxation's first steps, and DFT finished it. No distortion of lower symmetry was looked for, except any that an order of spins or orbitals brings, so the crystal may be unstable against one.", "The values with spin–orbit coupling rest on a further run, with no atom moved. All the others leave it out. In our tests on four compounds of Pb, formation energies lay 0.12 eV per atom below measured enthalpies on average without the coupling, and 0.03 below with it.", "The hull is built from a list of measured and predicted phases of these elements, in the same method. Most of those were relaxed by a learned potential and then loosely by DFT, which in a few left the potential's cell as it was.", "Without spin–orbit coupling, which lowers free atoms of Tl, Pb, Bi and Po, the cohesive energy is too high.", "A label such as O1 counts that element's sites, in the structure's order.", "With spin–orbit coupling a gap in r²SCAN is usually too narrow, so it needn't be nearer the real one than the gap without."], "structure": {"cell": {"a": 6.537, "b": 7.998, "c": 8.651}, "sites": [["Bi", "4a", 0.0347, 0.1947, 0.3274], ["Se", "4a", 0.1546, 0.0935, 0.9494], ["Cl", "4a", 0.2477, 0.5175, 0.8553], ["O", "4a", 0.1174, 0.8887, 0.3531], ["O", "4a", 0.1693, 0.8789, 0.9653], ["O", "4a", 0.2346, 0.1549, 0.1286]], "relaxed_in": "r²SCAN", "before_relaxation": {"source": "a calculated one from the Materials Project", "space_group": "P2_12_12_1", "cell": {"a": 6.45, "b": 7.932, "c": 8.648}, "sites": [["Bi", "4a", 0.0335, 0.1966, 0.3291], ["Se", "4a", 0.1506, 0.0947, 0.9497], ["Cl", "4a", 0.2426, 0.5148, 0.8537], ["O", "4a", 0.1181, 0.8908, 0.3511], ["O", "4a", 0.1647, 0.8769, 0.9666], ["O", "4a", 0.2369, 0.1577, 0.1275]]}}, "values": {"formation_energy_eV_per_atom": -1.097, "energy_above_hull_meV_per_atom": 0, "cohesive_energy_eV_per_atom": 3.54, "band_gap_eV": 3.97, "gap_is_direct": false, "least_direct_gap_eV": 4.07, "density_g_per_cm3": 5.45, "volume_Å3_per_atom": 18.84, "magnetic_order": "none", "formation_energy_with_spin_orbit_eV_per_atom": -1.012, "band_gap_with_spin_orbit_eV": 3.36, "least_direct_gap_with_spin_orbit_eV": 3.39, "dimensions_of_bonding": 3, "is_polar": false, "nearest_neighbours_Å": {"Se–O": 1.71, "Bi–O": 2.18, "Bi–Cl": 2.72}, "neighbours": {"Bi": "5 O at 2.18 to 2.68 Å and 2 Cl at 2.72 and 2.98 Å", "Se": "3 O (2 at 1.71 and 1 at 1.72 Å) [SeO₃ trigonal pyramid]", "Cl": "2 Bi at 2.72 and 2.98 Å (96° apart)", "O1": "1 Se at 1.71 Å and 2 Bi at 2.42 and 2.52 Å", "O2": "1 Se at 1.72 Å and 2 Bi at 2.35 and 2.68 Å", "O3": "1 Se at 1.71 Å and 1 Bi at 2.18 Å (Se–O–Bi 125°)"}, "shortest_distances_of_other_pairs_Å": {"Bi–Se": 3.25}, "lowest_mixture_of_other_formulas": [{"formula": "Bi2(SeO3)3", "space_group": "P2_1/c", "share_of_atoms": 0.778, "formation_energy_eV_per_atom": -1.053, "structure_is_from": "the Materials Project"}, {"formula": "BiCl3", "space_group": "Cmc2_1", "share_of_atoms": 0.222, "formation_energy_eV_per_atom": -1.15, "structure_is_from": "our own calculations"}], "energy_above_that_mixture_meV_per_atom": -23}, "measured": ["Measured on BiSeClO3 (Pna21): volume 18.27 Å³/atom (diffraction)."], "notes_on_the_results": {"notes": ["Through its 2 Cl and 5 O, Bi shares edges with 2 Bi and 1 Se, and corners with 2 Bi and 3 Se. Through its 3 O, Se shares an edge with 1 Bi, and corners with 3 Bi.", "The formation energy is relative to rhombohedral Bi, trigonal Se, Cl₂ molecules and O₂ molecules.", "Another structure of this formula, one from the Materials Project in space group Pnma, is level with the crystal, and its volume is about 2% smaller.", "The relaxed crystal is itself among the listed phases, one from the Materials Project, and the Materials Project or the COD lists a sample in its space group.", "No moments survive from a start with parallel spins.", "The band gap is indirect, from Γ to the zone-boundary point k = (0.5, 0.5, 0). The least direct gap lies at a point near k = (0, 0.43, 0.25). Here k is in the reciprocal axes of the conventional cell.", "Without spin–orbit coupling, a wide gap in r²SCAN of an oxide of Bi is typically within about 10% of the measured edge of absorption."]}, "run_times": {"relaxation_and_ground_state": ["r²SCAN single point, 2 runs (24 atoms): 22 s (3×3×3 k-mesh) and 49 s (24 k-points, spin-polarised) on 4 vCPUs (AMD EPYC).", "r²SCAN single point (24 atoms, 96 k-points): 16 s on 16 vCPUs (AMD EPYC).", "r²SCAN relaxation (24 atoms, 24 k-points, 7 steps): 20 s on 16 vCPUs (AMD EPYC).", "r²SCAN single point with band energies, 3 runs (24 atoms, 24 k-points): from 20 s (bands at 35 k-points) to 24 s (bands at 57 k-points) on 16 vCPUs (AMD EPYC), summing to 67 s.", "r²SCAN+SOC single point with band energies, 2 runs (24 atoms, 3×3×3 k-mesh): 35 s (with a search for the band edges over many further k-points) and 38 s (bands at 14 k-points) on 16 vCPUs (AMD EPYC).", "Together these used 52 vCPU-minutes."]}}